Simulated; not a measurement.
{"film": "TiAl", "face": "γ-TiAl(110)", "precursor": "Ti(CH3CH(CH3)O)4", "co_reactants": ["AlI3", "H2"], "about": "A calculated cycle of thermal atomic layer deposition (ALD), in growth on one face of the film itself, so it says nothing of nucleation on another material. Its values are calculated, and use a measurement only where they say so. The precursor and the process may never have been tried, and volatility wasn't calculated. * marks an adsorbed species, (g) a gas and (s) a solid. Formulas show which atoms are joined, and no multiple bonds.", "caveat": "In rev-vdW-DF2's tests of this slab with Cl, CO and an adatom, a finer k-mesh than the energies' moved an energy of adsorption by up to 0.02 eV (1.3%), a wider cell (where the site was the same) by 0.02 eV (1.4%), and more held layers by 0.09 eV (6.0%), where the percentages are of those energies' mean size. The film is taken to be this form of the crystal, though it may grow in another, or be amorphous. The clean slab has no moment in rev-vdW-DF2, but r²SCAN+rVV10 has a magnetic state that is 5 meV an atom lower, which isn't used.", "series": ["Thermal ALD on γ-TiAl(110) with AlI3 and then H2, in which the metal's precursor changes", "Thermal ALD on γ-TiAl(110) from Ti(CH3CH(CH3)O)4, in which the co-reactant changes", "Thermal ALD from Ti(CH3CH(CH3)O)4 and AlI3 and then H2, in which the film or its face changes"], "conditions": "Ti(CH3CH(CH3)O)4 at 10 Pa for 2 s, then AlI3 at 100 Pa for 10 s, then H2 at 100 Pa for 10 s, each followed by 5 s in vacuum. Single AlI3 units are in equilibrium with larger molecules, which are taken to land as such units with no barrier.", "method": {"slab": "The slab was cut from the crystal at rev-vdW-DF2's lattice (a = 2.808, c = 4.064 Å), and is 8.4 Å thick, with its lowest 57% of atoms held and Al outermost. Its indices are those of the usual four-atom cell, whose a is √2 times that one. In rev-vdW-DF2 it had the lowest surface energy, by only 1 to 3%, of 8 endings of 5 low-index faces that aren't polar, each in its smallest cell, at chemical potentials midway between those of the film's equilibria with its two neighbouring solids.", "dft": "Plane-wave PAW DFT in our DFT code. Each adsorbed fragment and each step was calculated alone on a slab about 11 to 14 Å wide. Learned potentials proposed poses and paths, and rev-vdW-DF2 gave the structures and the adsorbates' harmonic vibrations. r²SCAN+rVV10, optB88-vdW and RPBE are single points on those. optB88-vdW is close kin to rev-vdW-DF2, so their agreement shows little. RPBE has no dispersion, and can leave a molecule unbound on those structures, which acts as a false barrier to its landing, so its kinetics means little for bulky precursors. r²SCAN+rVV10 would make this slab a magnet, so for states with a moment it ran without spin, and rev-vdW-DF2's change with spin was added. ", "network": "The steps were listed by rule: the loss of each ligand, the scissions of small fragments, chosen transfers of H and of ligands, and the ways to volatile products. A step outside that list may be faster. A metal complex or silane that any of our cycles doses is taken only in the pose in which it lands, even where a step makes it on the face. Some have a form that is lower by 0.2 to about 2 eV, so such a step can be far too slow. A larger ligand breaks down only by the one or two routes that a rough search with the learned potential PET-MAD found easiest, and takes H in one order. That choice matters: for one Ru precursor, adding other cycles' carbon fragments cut the growth 7 to 600 times, and the precursor's own deposition thousands of times. The co-reactant by itself runs on all this cycle's steps, which depend on the precursor's ligands, so its own deposit, and whether growth counts as self-limited, can differ greatly between cycles on one face.", "rates": "Harmonic transition-state theory, on the adsorbates' own modes less a saddle's lowest, with those under 50 cm⁻¹ raised to that, and ideal gases with their full entropy. There's no tunnelling, and equivalent paths count once. Diffusion and a molecule's landing in its adsorbed state are assumed to have no barrier. An atom joins or leaves a solid, with no barrier, as a bare adatom. On a flat face a lone one usually lies well above the solid, so the last ligand may leave more easily at a real step or island. A metal atom can also do so with one of the face's O, as at a kink, and in a further run with one halogen. Either can give etching, which may or may not be real. Where DFT's layers of a compound film's own elements, or of Al or Zn, gather into islands, atoms also pass straight between those and the solids, which can speed etching as well as growth, though a step's values are a lone adatom's. Other atoms first have to leave theirs.", "simulation": "Our own mean-field rate equations, with 15 sites a nm² and nothing fitted to measurements, ran from the clean face for up to 100 cycles. Residues can go on building up for thousands, so even a growth that isn't marked as still changing may later fall, or stop. By-products never return, one with a metal, Si or B but no C or H leaves no faster than its vapour pressure in that functional allows (where it isn't also a reactant, and the calculated solids and 100 Pa of O2 can make it up; RPBE's is often many powers of ten above the others', and can give false etching), and the face keeps its structure. In a cycle, residues stay on top and block the face, and a solid that their chemical potentials favour is only noted. The precursor was also run by itself, on the steps that all its cycles on this face share, and once more with its metal's carbides, nitrides, oxides and phosphides free to grow and one atomic layer of the film within reach. Any carbon of its own can also become graphite, with no barrier, in a third such run, and in no other. In those three its own O, and its N except on a nitride, are crowded as its other fragments are. No other solid has a surface of its own, so the model can miss the growth of an oxide that ends a real window. The cycles ended sooner only where they repeated exactly, or were very slow to integrate. Any others are marked as still changing if their deposit varied by over 5% plus 0.005 atoms a nm² in the last 30, unless they swing. A swing's mean can depend on the time steps. The metal and each calculated compound of the film's two elements can grow, with no barrier to nucleation or to mixing, though a bare metal atom reaches a compound only through its pure solid, and one atomic layer of the earlier film can react in each cycle, or in the whole of a reactant's run by itself. Many windows rest on that depth. Bare foreign adatoms that are under 1e-20 a site name no solid, unless the face also holds islands of them, or bare carbon chains. A gas whose solids weren't calculated is assumed to have another halide's vapour pressure: TiI3 takes TiBr3's and TiI4 takes TiBr4's. In rev-vdW-DF2 at 300 °C, 37 pairs of one metal's like chlorides, bromides and iodides, of which at least one was under 100 Pa, differed by a mean 0.8 powers of ten (6% of the free energy of vaporisation), and Mo's and Rh's fluorides by up to 4.", "crowding": "A fragment's binding weakens as in DFT's layers of it, or of one with the same two or more atoms other than H, and steeply beyond the densest, which a small cell can make too sharp for a large ligand. Any other, and NH3, is raised by the layer's spreading pressure times its van der Waals footprint, and if it's volatile by at most its binding. Any attraction in DFT's layers is left out, unless single atoms gather into islands. A gas with a calculated vapour pressure counts as volatile above 1e-4 Pa, a sharp switch that can itself start or stop the growth. Only this cycle's own layers lend their curves, so another cycle on this face may crowd the same fragment differently. A molecule that may lie on top of the layer takes almost no room, so one that evaporates slowly can pile up past a layer. A metal complex's saddle is raised as its reactants are, and any other by the mean of its two sides. There are no hydrogen bonds between unlike species, so NH3 and H2O are hindered too much. In 5678 of our rev-vdW-DF2 calculations of a fragment or a saddle in a layer of another, made after this rule was chosen, the mean rise was 0.52 eV, and 0.80 eV by this rule, whose mean error was 0.50 eV (77% of the rises' mean size). 40% of those layers were of O, CO, Cl or F, and 75% on pure metals. A full layer can jam, since a step's products need their whole size in it, which can give a false lack of growth. Growth can be very sensitive to those sizes: making one residue 7% smaller cut one cycle's a hundredfold, and giving fragments that differ only in H their own sizes, in place of one, moved some onsets by over 200 K, in several functionals alike. The model also assumes that H crowds only H, that bare metal atoms crowd only each other, that a co-reactant's own O, N, halogen, Si, B, Al or Zn species crowd only each other (but for O beside a halide or oxide precursor), and that all the rest crowd each other. In DFT's layers those groups do crowd each other. The assumption stands in for a real layer's defects and for reactions on top of it, so the groups' amounts can add up to more than a real face holds. One further run has a single group. Where a layer was calculated in two cells, and its lone fragment binds more strongly in the wider one than in the narrower, that gain is left out, as is any smaller repulsion."}, "checks_against_measurements": ["This model missed our pass mark against published processes (70% of each outcome right, and temperatures within 50 K, better than guessing their median and 75% in order). So did an earlier version, whose cases guided its changes. It ran at its own doses, on flat faces, and is fitted to no case, but wasn't built blind to any. Growth counted, self-limited or not, at any temperature that the paper tried, unless one foreign solid stayed favoured. The figures are rev-vdW-DF2's. Its new cases are too few for a pass. Of 6 processes that grew the metal, it grew it in 3, but all of those are just old cases with one more dose. In 6 that grew an oxide or a nitride, it grew no metal, but nothing else either. For 7 precursors, its temperatures of decomposition were a mean 219 K from the published ones (42% of the absolute temperature; +162 K with its sign), or 120 K (23%; +40 K) if their carbon can become graphite, against 85 K for guessing their median. Many of the published ones are only upper bounds, and one is disputed. On the old cases, which are no test of the changes, it grew the metal in 19 of the 24 that did (RPBE in 4, and rev-vdW-DF2 in 2 if every adsorbate crowds every other), and wrongly in 3 of the 11 that didn't. It was off by 78 K (16%; +58 K) in 18 lowest reported temperatures of growth, against 47 K for guessing, and by 267 K (50%; +255 K) in 8 of decomposition, or 126 K (24%; +37 K) with graphite, against 86 K. Temperatures outside 50 to 650 °C count as those ends, and without graphite 9 of the 15 precursors didn't decompose below 650 °C. Most of the processes that grew the metal burn the ligands of Ru, Rh or Ir, and none confirms the model's growth from a chloride, or of a silicide or an aluminide.", "Against the tabulated enthalpies of 26 whole reactions of 12 precursors (halides, carbonyls and RuO₄), for each molecule of precursor, the mean absolute error was 1.57 eV (47% of the mean size) in rev-vdW-DF2, 1.59 (47%) in r²SCAN+rVV10, 1.94 (57%) in optB88-vdW and 1.76 (52%) in RPBE. Every one was too far uphill in every method, so the methods' spread doesn't show this error. VASP repeated three of them in all but RPBE, and was a further 0.05 to 0.36 eV uphill (2% to 13% of the error). In rev-vdW-DF2, 93 differences between them of over 0.3 eV (5.1 on average) were 15% off, and 95% had the right sign. So rev-vdW-DF2 missed our pass mark (0.5 eV and 15%). For 3 that burn two precursors' ligands, the mean absolute error was 5.53 eV (8.9% of the mean size) in rev-vdW-DF2, 4.46 (7.1%) in r²SCAN+rVV10, 5.67 (9.1%) in optB88-vdW and 4.88 (7.8%) in RPBE. So rev-vdW-DF2 missed our pass mark (the same).", "Against 15 barriers of small molecules on Ru, Rh, Ir and NiAl, derived from measurements (three are those of functionals that match molecular beams, one of them RPBE), the mean absolute error was 0.41 eV (46% of the mean size) in rev-vdW-DF2, 0.50 (55%) in r²SCAN+rVV10, 0.35 (39%) in optB88-vdW and 0.16 (18%) in RPBE. On average rev-vdW-DF2 put the 7 from the gas 0.56 eV (77%) too low, the 5 splittings on the surface 0.29 eV (31%) too low and the 3 recombinations 0.28 eV (22%) too high. In rev-vdW-DF2, 29 differences between them of over 0.2 eV (0.87 on average) were 58% off, and 86% had the right sign. So rev-vdW-DF2 missed our pass mark (0.2 eV and 25%, with differences under 50% off and 85% right in sign). RPBE met it. Trends between faces are barely tested. No measured case had a halogen, a precursor or a large ligand, or was on Mo or a silicide.", "Against 9 binding energies of H, O and small molecules on Ru, Rh and Ir, derived from measurements, the mean absolute error was 0.33 eV (29% of the mean size) in rev-vdW-DF2, 0.49 (43%) in r²SCAN+rVV10, 0.33 (29%) in optB88-vdW and 0.29 (25%) in RPBE. In rev-vdW-DF2, all of them were too strong. RPBE's error is mostly that of NH₃ and two alkanes, which it binds too weakly or not at all. In rev-vdW-DF2, 7 differences between them of over 0.2 eV (0.61 on average) were 25% off, and 100% had the right sign. So rev-vdW-DF2 missed our pass mark (0.2 eV and 25%, with differences under 50% off and 85% right in sign). Trends between faces are barely tested. No measured case had a halogen, a precursor or a large ligand, or was on Mo or a compound."], "this_network": {"fragments": 72, "steps": {"with a saddle": 102, "with no saddle on their lowest proposed path": 2, "with an estimated top": 1, "dropped, since a fragment of theirs falls apart by itself": 2, "left out for want of a value": 1}, "layers": 14, "left_out": ["AlI* + H* → Al* + HI*"]}, "how_steps_are_given": "Each functional's list is the reaction energy and the barrier (electronic, in eV), and log10 of the rate constant per second at 200, 300 and 400 °C. All are for the bare face, and count from reactants that lie apart, so crowding changes them. A rate is the constant times each reactant's coverage, and a landing's is for one site at its dose's pressure. The bonds and the prefactor are rev-vdW-DF2's, and the prefactor goes with the electronic barrier at 300 °C. The lists of fastest steps rank only scissions, chosen transfers and desorption, and not additions or most other reverse steps, which may be faster.", "cycle": {"simulation": "rev-vdW-DF2's at 400 °C", "outcome": "etching, with solid C favoured; a dose converts or removes nearly all of the main solid within reach, so the amounts may depend on that assumed depth", "route": "A closed route for one unit of film, which doesn't run at any useful rate. It's pieced together from the commonest steps in any of that simulation's cycles, with a preference for taking up a co-reactant and for ordinary by-products. On balance this route takes up no H2.", "net": {"reaction": "Ti(CH3CH(CH3)O)4(g) + 1/2 [AlI3]2(g) → TiAl(s) + 4 CH3C(CH3)O(g) + 1/2 H2(g) + 3 HI(g)", "electronic energy, and free energy at 200, 300 and 400 °C with each gas at 1 bar, in eV": {"rev-vdW-DF2": [9.62, 4.34, 3.41, 2.48], "r²SCAN+rVV10": [10.34, 5.07, 4.13, 3.21], "optB88-vdW": [10.08, 4.8, 3.87, 2.95], "RPBE": [8.15, 2.87, 1.94, 1.01]}, "agreement": "The functionals agree on the sign at 300 °C, where they differ by up to 2.19 eV, or 66% of its mean size.", "by_other_methods": {"about": "Enthalpy at 298 K, partly from measurement. The gases and the solid's free atoms are in each method, in Gaussians, with rev-vdW-DF2's vibrations. The atoms condense by their elements' measured enthalpies of sublimation (CRC Handbook, 2000), and a compound forms from its elements in rev-vdW-DF2. It has no spin–orbit coupling, whose lowering of a heavy atom would put deposition further downhill. No rate or simulation uses it. Against the tabulated enthalpies of 12 reductions of gaseous halides and oxides by H₂, the mean absolute error was 0.46 eV (20% of the mean size) in ωB97M-V, 0.55 (23%) in ωB97M(2) and 0.35 (15%) in CCSD(T). So ωB97M-V missed our pass mark (0.5 eV and 15%). On the 26 reactions by which the slabs' methods were checked, the mean absolute error was 0.72 eV (21% of the mean size) in ωB97M-V, 0.85 (25%) in ωB97M(2) and 0.32 (9.4%) in CCSD(T). On the 3 that burn ligands, the mean absolute error was 1.68 eV (2.7% of the mean size) in ωB97M-V, 1.68 (2.7%) in ωB97M(2) and 0.32 (2.1%) in CCSD(T) (on the 1 that gave a value). No scored case had Rh or Ir.", "enthalpy_at_25_°C_eV": {"ωB97M-V": 8.52, "ωB97M(2)": 9.03}}}, "doses": [{"dose": "Ti(CH3CH(CH3)O)4", "sum": "1/2 TiAl(s) + Ti(CH3CH(CH3)O)4(g) → 1/2 Ti3Al(s) + 4 CH3C(CH3)O(g) + 2 H2(g)", "steps": [{"step": "Ti(CH3CH(CH3)O)4(g) → Ti(CH3CH(CH3)O)4*", "rev-vdW-DF2": [-3.28, 0.0, 3.7, 3.6, 3.6], "r²SCAN+rVV10": [-3.61, 0.0, 3.7, 3.6, 3.6], "optB88-vdW": [-3.56, 0.0, 3.7, 3.6, 3.6], "RPBE": [-0.54, 0.0, -1.7, -2.5, -3.0]}, {"step": "Ti(CH3CH(CH3)O)4* → Ti(CH3CH(CH3)O)3* + CH3CH(CH3)O*", "rev-vdW-DF2": [0.2, 0.83, 5.1, 6.6, 7.7], "r²SCAN+rVV10": [0.29, 0.96, 3.6, 5.4, 6.7], "optB88-vdW": [0.29, 0.85, 4.8, 6.4, 7.5], "RPBE": [-0.41, 0.67, 6.7, 8.0, 8.8], "bonds_at_the_saddle": "Ti–O 3.05 Å", "log10_prefactor": 13.9}, {"step": "Ti(CH3CH(CH3)O)3* → Ti(CH3CH(CH3)O)2* + CH3CH(CH3)O*", "rev-vdW-DF2": [0.49, 0.93, 2.3, 4.0, 5.2], "r²SCAN+rVV10": [0.53, 1.05, 1.0, 3.0, 4.3], "optB88-vdW": [0.5, 0.9, 2.7, 4.3, 5.5], "RPBE": [0.47, 0.94, 2.3, 4.0, 5.2], "bonds_at_the_saddle": "Ti–O 3.06 Å", "log10_prefactor": 12.2}, {"step": "Ti(CH3CH(CH3)O)2* → Ti(CH3CH(CH3)O)(CH3C(CH3)O)* + H*", "times": "3", "rev-vdW-DF2": [0.24, 0.89, 4.3, 5.7, 6.7], "r²SCAN+rVV10": [0.23, 0.91, 4.1, 5.6, 6.6], "optB88-vdW": [0.3, 0.94, 3.8, 5.3, 6.3], "RPBE": [0.56, 1.06, 2.4, 4.2, 5.4], "bonds_at_the_saddle": "C–H 1.60 Å", "log10_prefactor": 13.5}, {"step": "Ti(CH3CH(CH3)O)(CH3C(CH3)O)* → Ti(CH3CH(CH3)O)* + CH3C(CH3)O*", "times": "3", "rev-vdW-DF2": [0.66, 1.6, -3.9, -1.0, 1.1], "r²SCAN+rVV10": [0.84, 1.83, -6.4, -3.0, -0.7], "optB88-vdW": [0.59, 1.55, -3.3, -0.5, 1.4], "RPBE": [0.86, 1.78, -5.9, -2.6, -0.3], "bonds_at_the_saddle": "Ti–O 2.84 Å", "log10_prefactor": 13.1}, {"step": "Ti(CH3CH(CH3)O)* → Ti(CH3C(CH3)O)* + H*", "rev-vdW-DF2": [-0.02, 0.77, 5.9, 7.1, 7.9], "r²SCAN+rVV10": [-0.04, 0.75, 6.2, 7.3, 8.1], "optB88-vdW": [0.05, 0.85, 5.1, 6.4, 7.3], "RPBE": [0.33, 0.91, 4.4, 5.8, 6.9], "bonds_at_the_saddle": "C–H 1.60 Å", "log10_prefactor": 13.8}, {"step": "Ti(CH3CH(CH3)O)* + CH3CH(CH3)O* → Ti(CH3CH(CH3)O)2*", "times": "2", "rev-vdW-DF2": [-0.79, 0.49, 7.9, 8.8, 9.5], "r²SCAN+rVV10": [-0.9, 0.54, 7.4, 8.4, 9.1], "optB88-vdW": [-0.8, 0.49, 7.9, 8.8, 9.5], "RPBE": [-0.8, 0.38, 9.1, 9.8, 10.3], "bonds_at_the_saddle": "Ti–O 2.85 Å", "log10_prefactor": 13.1}, {"step": "Ti(CH3C(CH3)O)* → Ti* + CH3C(CH3)O*", "rev-vdW-DF2": [0.77, 1.69, -4.7, -1.6, 0.6], "r²SCAN+rVV10": [0.94, 1.91, -7.1, -3.6, -1.1], "optB88-vdW": [0.67, 1.59, -3.7, -0.7, 1.3], "RPBE": [1.03, 1.63, -4.1, -1.1, 1.0], "bonds_at_the_saddle": "Ti–O 3.67 Å", "log10_prefactor": 13.2}, {"step": "CH3C(CH3)O* → CH3C(CH3)O(g)", "times": "4", "rev-vdW-DF2": [1.57, 1.57, 2.5, 5.3, 7.2], "r²SCAN+rVV10": [1.6, 1.6, 2.1, 5.0, 7.0], "optB88-vdW": [1.7, 1.7, 1.1, 4.2, 6.3], "RPBE": [0.31, 0.31, 13.0, 13.1, 13.1], "log10_prefactor": 19.1}, {"step": "2 H* → H2*", "times": "2", "rev-vdW-DF2": [1.09, 1.64, -3.6, -0.4, 1.8], "r²SCAN+rVV10": [1.23, 1.78, -5.1, -1.7, 0.7], "optB88-vdW": [1.04, 1.61, -3.3, -0.1, 2.0], "RPBE": [0.81, 1.47, -1.8, 1.0, 3.1], "bonds_at_the_saddle": "H–H 0.78 Å", "log10_prefactor": 14.0}, {"step": "H2* → H2(g)", "times": "2", "rev-vdW-DF2": [0.05, 0.05, 11.7, 11.6, 11.5], "r²SCAN+rVV10": [0.04, 0.04, 11.8, 11.7, 11.6], "optB88-vdW": [0.06, 0.06, 11.6, 11.5, 11.5], "RPBE": [0.0, 0.0, 12.2, 12.0, 11.9], "log10_prefactor": 12.0}, {"step": "Ti* → Ti(s)", "reaction_energy_eV": {"rev-vdW-DF2": -0.58, "r²SCAN+rVV10": -0.61, "optB88-vdW": -0.57, "RPBE": -0.46}}, {"step": "3/2 TiAl(s) → 1/2 Ti3Al(s) + Al*", "times": "1/3", "reaction_energy_eV": {"rev-vdW-DF2": 0.91, "r²SCAN+rVV10": 1.05, "optB88-vdW": 0.88, "RPBE": 0.95}}, {"step": "3 Ti(s) + Al* → Ti3Al(s)", "times": "1/3", "reaction_energy_eV": {"rev-vdW-DF2": -1.37, "r²SCAN+rVV10": -1.55, "optB88-vdW": -1.34, "RPBE": -1.4}}]}, {"dose": "AlI3", "sum": "1/2 Ti3Al(s) + 1/2 [AlI3]2(g) → 3/2 TiAl(s) + 3 I*", "steps": [{"step": "[AlI3]2(g) → 2 AlI2* + 2 I*", "times": "1/2", "note": "No minimum was found for AlI3*, whose pieces stand for it.", "rev-vdW-DF2": [-3.71, 0.0, 3.1, 1.4, 0.2], "r²SCAN+rVV10": [-3.8, 0.0, 4.0, 2.5, 1.1], "optB88-vdW": [-3.62, 0.0, 3.4, 1.7, 0.4], "RPBE": [-2.27, 0.0, -0.9, -1.9, -2.6]}, {"step": "AlI2* → AlI* + I*", "rev-vdW-DF2": [0.17, 0.22, 10.1, 10.5, 10.8], "r²SCAN+rVV10": [0.19, 0.25, 9.7, 10.2, 10.5], "optB88-vdW": [0.16, 0.21, 10.1, 10.5, 10.8], "RPBE": [0.13, 0.24, 9.9, 10.3, 10.6], "bonds_at_the_saddle": "Al–I 3.24 Å", "log10_prefactor": 12.4}, {"step": "AlI* → Al* + I*", "rev-vdW-DF2": [0.74, 0.77, 4.5, 5.9, 6.9], "r²SCAN+rVV10": [0.89, 0.95, 2.6, 4.3, 5.6], "optB88-vdW": [0.74, 0.77, 4.4, 5.9, 6.9], "RPBE": [0.85, 0.85, 3.9, 5.4, 6.5], "bonds_at_the_saddle": "Al–I 3.29 Å", "log10_prefactor": 12.7}, {"step": "1/2 Ti3Al(s) + Al* → 3/2 TiAl(s)", "reaction_energy_eV": {"rev-vdW-DF2": -0.91, "r²SCAN+rVV10": -1.05, "optB88-vdW": -0.88, "RPBE": -0.95}}]}, {"dose": "H2", "sum": "3/2 H2(g) + 3 I* → 3 HI(g)", "steps": [{"step": "H2(g) → H2*", "times": "3/2", "rev-vdW-DF2": [-0.05, 0.0, 5.8, 5.7, 5.7], "r²SCAN+rVV10": [-0.04, 0.0, 5.8, 5.7, 5.7], "optB88-vdW": [-0.06, 0.0, 5.8, 5.7, 5.7], "RPBE": [0.0, 0.0, 5.8, 5.7, 5.7]}, {"step": "H2* → 2 H*", "times": "3/2", "rev-vdW-DF2": [-1.09, 0.55, 4.8, 5.8, 6.5], "r²SCAN+rVV10": [-1.23, 0.55, 4.8, 5.8, 6.5], "optB88-vdW": [-1.04, 0.57, 4.6, 5.6, 6.3], "RPBE": [-0.81, 0.66, 3.6, 4.8, 5.6], "bonds_at_the_saddle": "H–H 0.78 Å", "log10_prefactor": 10.6}, {"step": "H* + I* → HI*", "times": "3", "note": "Its top isn't a converged saddle, but is held where a learned potential's was.", "rev-vdW-DF2": [1.74, 1.81, 0.9], "r²SCAN+rVV10": [1.87, 1.92, -6.0, -2.4, 0.1], "optB88-vdW": [1.74, 1.82, -5.0, -1.6, 0.8], "RPBE": [1.58, 1.6, -2.8, 0.3, 2.4], "log10_prefactor": 14.4}, {"step": "HI* → HI(g)", "times": "3", "rev-vdW-DF2": [0.29, 0.29, 11.8, 12.2, 12.4], "r²SCAN+rVV10": [0.27, 0.27, 12.0, 12.3, 12.6], "optB88-vdW": [0.33, 0.33, 11.4, 11.8, 12.1], "RPBE": [-0.02, 0.0, 13.0, 13.1, 13.1], "log10_prefactor": 14.7}]}]}, "competing_reactions": {"fastest_steps_of_each_reactant_and_ligand": {"Ti(CH3CH(CH3)O)4*": [{"step": "Ti(CH3CH(CH3)O)4* → Ti(CH3CH(CH3)O)3* + CH3CH(CH3)O*", "values": "as above"}, {"step": "Ti(CH3CH(CH3)O)4* → Ti(CH3CH(CH3)O)3(CH3C(CH3)O)* + H*", "rev-vdW-DF2": [0.24, 1.63, -1.4, 1.3, 3.2], "r²SCAN+rVV10": [0.29, 1.73, -2.5, 0.3, 2.4], "optB88-vdW": [0.25, 1.7, -2.1, 0.7, 2.6], "RPBE": [0.48, 1.73, -2.5, 0.4, 2.4], "bonds_at_the_saddle": "C–H 1.92 Å", "log10_prefactor": 15.6}, {"step": "Ti(CH3CH(CH3)O)4* + H* → Ti(CH3CH(CH3)O)3* + CH3CH(CH3)OH*", "rev-vdW-DF2": [1.42, 2.12, -7.1, -3.2, -0.5], "r²SCAN+rVV10": [1.54, 2.29, -8.9, -4.7, -1.7], "optB88-vdW": [1.58, 2.23, -8.3, -4.2, -1.3], "RPBE": [0.47, 1.72, -2.8, 0.3, 2.5], "bonds_at_the_saddle": "Ti–O 3.66 Å, O–H 1.29 Å", "log10_prefactor": 15.4}, {"step": "Ti(CH3CH(CH3)O)4* → Ti(CH3CH(CH3)O)4(g)", "rev-vdW-DF2": [3.28, 3.28, -10.9, -5.0, -0.8], "r²SCAN+rVV10": [3.61, 3.61, -14.4, -7.8, -3.2], "optB88-vdW": [3.56, 3.56, -13.9, -7.4, -2.9], "RPBE": [0.54, 0.54, 13.0, 13.1, 13.1], "log10_prefactor": 23.9}], "H2*": [{"step": "H2* → H2(g)", "values": "as above"}, {"step": "H2* → 2 H*", "values": "as above"}], "CH3CH(CH3)O*": [{"step": "CH3CH(CH3)O* → CH3CHCH3* + O*", "rev-vdW-DF2": [-0.85, 0.93, 4.7, 6.3, 7.4], "r²SCAN+rVV10": [-0.81, 1.02, 3.7, 5.5, 6.7], "optB88-vdW": [-0.95, 0.88, 5.3, 6.8, 7.8], "RPBE": [-0.71, 1.09, 3.0, 6.2], "bonds_at_the_saddle": "C–O 2.13 Å", "log10_prefactor": 14.5}, {"step": "CH3CH(CH3)O* → CH3C(CH3)O* + H*", "rev-vdW-DF2": [0.1, 1.57, -2.9, -0.2, 1.6], "r²SCAN+rVV10": [0.16, 1.66, -3.9, -1.1, 0.9], "optB88-vdW": [0.09, 1.63, -3.6, -0.8, 1.1], "RPBE": [0.62, 1.98, -7.3, -3.9], "bonds_at_the_saddle": "C–H 1.59 Å", "log10_prefactor": 13.6}]}, "the_precursor_alone": {"about": "One dose and purge of the precursor on the clean face at 400 °C, in rev-vdW-DF2's simulation.", "gases_given_off_less_taken_up_per_nm2": {"H2(g)": 10, "CH3CHCH2(g)": 9.7, "Ti(CH3CH(CH3)O)4(g)": -2.9, "CH3CH2CH3(g)": 0.26}, "left_on_each_nm2": {"O*": 12, "C*": 4.6, "Ti*": 0.22}, "one_of_its_routes": "1/2 TiAl(s) + Ti(CH3CH(CH3)O)4(g) → 1/2 Ti3Al(s) + 4 CH3CHCH2(g) + 2 H2(g) + 4 O*", "steps": [{"step": "Ti(CH3CH(CH3)O)4(g) → Ti(CH3CH(CH3)O)4*", "values": "as above"}, {"step": "Ti(CH3CH(CH3)O)4* → Ti(CH3CH(CH3)O)3* + CH3CH(CH3)O*", "values": "as above"}, {"step": "Ti(CH3CH(CH3)O)3* → Ti(CH3CH(CH3)O)2* + CH3CH(CH3)O*", "values": "as above"}, {"step": "Ti(CH3CH(CH3)O)2* → Ti(CH3CH(CH3)O)* + CH3CH(CH3)O*", "rev-vdW-DF2": [0.79, 1.28, -0.3, 2.1, 3.7], "r²SCAN+rVV10": [0.9, 1.44, -2.1, 0.6, 2.5], "optB88-vdW": [0.8, 1.29, -0.5, 1.9, 3.6], "RPBE": [0.8, 1.17, 0.8, 3.0, 4.5], "bonds_at_the_saddle": "Ti–O 2.85 Å", "log10_prefactor": 13.3}, {"step": "Ti(CH3CH(CH3)O)* → Ti* + CH3CH(CH3)O*", "rev-vdW-DF2": [0.64, 1.06, 1.7, 3.6, 5.0], "r²SCAN+rVV10": [0.74, 1.18, 0.3, 2.5, 4.0], "optB88-vdW": [0.63, 1.05, 1.7, 3.7, 5.0], "RPBE": [0.74, 1.11, 1.1, 3.1, 4.6], "bonds_at_the_saddle": "Ti–O 2.78 Å", "log10_prefactor": 12.9}, {"step": "CH3CH(CH3)O* → CH3CHCH3* + O*", "times": "4", "values": "as above"}, {"step": "CH3CHCH3* → CH3CHCH2* + H*", "times": "4", "rev-vdW-DF2": [0.02, 0.96, 3.9, 5.5, 6.5], "r²SCAN+rVV10": [-0.02, 0.97, 3.8, 5.4, 6.5], "optB88-vdW": [0.05, 1.01, 3.3, 5.0, 6.1], "RPBE": [0.1, 1.13, 2.1, 4.0, 5.3], "bonds_at_the_saddle": "C–H 1.47 Å", "log10_prefactor": 13.9}, {"step": "CH3CHCH2* → CH3CHCH2(g)", "times": "4", "rev-vdW-DF2": [0.41, 0.41, 12.0, 12.6, 12.9], "r²SCAN+rVV10": [0.45, 0.45, 11.6, 12.2, 12.6], "optB88-vdW": [0.45, 0.45, 11.6, 12.2, 12.6], "RPBE": [-0.08, 0.0, 13.0, 13.1, 13.1], "log10_prefactor": 16.2}, {"step": "2 H* → H2*", "times": "2", "values": "as above"}, {"step": "H2* → H2(g)", "times": "2", "values": "as above"}, {"step": "Ti* → Ti(s)", "values": "as above"}, {"step": "3/2 TiAl(s) → 1/2 Ti3Al(s) + Al*", "times": "1/3", "values": "as above"}, {"step": "3 Ti(s) + Al* → Ti3Al(s)", "times": "1/3", "values": "as above"}]}, "by_thermodynamics": {"about": "Each reactant's most favourable overall reaction by itself or with the film, whatever its rate, among the calculated solids and this network's gases, by rev-vdW-DF2's free energy at 300 °C.", "Ti(CH3CH(CH3)O)4": {"reaction": "58 TiAl(s) + Ti(CH3CH(CH3)O)4(g) → 29 TiAl2(s) + 14 TiH2(s) + 12 TiC(s) + 4 TiO(s)", "electronic energy, and free energy at 200, 300 and 400 °C with each gas at 1 bar, in eV": {"rev-vdW-DF2": [-39.35, -37.63, -36.77, -35.95], "r²SCAN+rVV10": [-41.89, -40.17, -39.31, -38.49], "optB88-vdW": [-39.82, -38.1, -37.23, -36.41], "RPBE": [-27.07, -25.35, -24.49, -23.67]}, "agreement": "The functionals agree on the sign at 300 °C, where they differ by up to 14.82 eV, or 43% of its mean size."}, "AlI3": {"reaction": "5/2 TiAl(s) + AlI3(g) → 7/4 TiAl2(s) + 3/4 TiI4(g)", "electronic energy, and free energy at 200, 300 and 400 °C with each gas at 1 bar, in eV": {"rev-vdW-DF2": [-0.89, -0.61, -0.55, -0.5], "r²SCAN+rVV10": [-0.98, -0.7, -0.65, -0.6], "optB88-vdW": [-0.83, -0.56, -0.5, -0.45], "RPBE": [-0.82, -0.54, -0.49, -0.44]}, "agreement": "The functionals agree on the sign at 300 °C, where they differ by up to 0.16 eV, or 29% of its mean size."}, "H2": {"reaction": "2 TiAl(s) + H2(g) → TiAl2(s) + TiH2(s)", "electronic energy, and free energy at 200, 300 and 400 °C with each gas at 1 bar, in eV": {"rev-vdW-DF2": [-1.23, -0.45, -0.31, -0.16], "r²SCAN+rVV10": [-1.34, -0.57, -0.42, -0.27], "optB88-vdW": [-1.23, -0.45, -0.31, -0.16], "RPBE": [-0.86, -0.08, 0.07, 0.22]}, "agreement": "The functionals disagree on the sign at 300 °C, where they differ by up to 0.49 eV, or 177% of its mean size."}}, "decomposition_in_the_gas": {"method": "Single points in Gaussian bases in our DFT code, on PBE0-D3(BJ) structures, for the single steps that a search with the learned potential OrbMol-v2 found likeliest. Saddles have transition-state theory's rates, and bonds that break without one a ceiling, from rejoining at every collision. The rates are for 10 Pa of the vapour in 100 Pa of N2, and are forward ones alone, so less is lost where the products rejoin. Surfaces, chains and routes of several steps aren't counted, and can be far faster. Against 5 measured rates of silanes' and aluminium alkyls' eliminations at high pressure, the rates were off by a mean factor of 18.1 in ωB97M-V, 19.8 in PBE0-D3(BJ) and 86.0 in r²SCAN-D4. As free-energy barriers, in ωB97M-V, 8 differences between them of over 0.2 eV (0.68 on average) were 29% off, and 100% had the right sign. So ωB97M-V missed our pass mark (tenfold, with differences under 50% off and 85% right in sign). No transition metal's rate was checked, nor the slowing at low pressure. These rates aren't in the simulation.", "Ti(CH3CH(CH3)O)4": {"fastest_at_400_°C": "Ti(CH3CH(CH3)O)4 → TiH(CH3CH(CH3)O)3 + CH3C(CH3)O", "log10 of the calculated channels' forward rate per second at 200, 300 and 400 °C": {"ωB97M-V": [-7.2, -3.5, -0.9], "PBE0-D3(BJ)": [-8.4, -4.5, -1.8], "r²SCAN-D4": [-7.6, -3.8, -1.2], "ωB97M(2)": [-7.8, -4.0, -1.3]}}, "AlI3": {"fastest_at_400_°C": "AlI3 → AlI2 + I", "log10 of a ceiling on the calculated channels' forward rate per second at 200, 300 and 400 °C": {"ωB97M-V": [-21.0, -15.3, -11.3], "PBE0-D3(BJ)": [-20.9, -15.2, -11.2], "r²SCAN-D4": [-20.4, -14.8, -10.9], "ωB97M(2)": [-22.0, -16.1, -12.0], "CCSD(T)": [-21.9, -16.1, -12.0]}, "notes_on_the_results": {"doubts": ["The splitting of Al2I6 isn't counted as decomposition. In ωB97M-V, 14.1% of the formula units in 10 Pa are single AlI3 at 100 °C, and 100% at 400 °C. The total lacks their reactions with each other, and the oligomers' own channels."]}}, "H2": {"fastest_at_400_°C": "H2 → 2 H", "log10 of a ceiling on the calculated channels' forward rate per second at 200, 300 and 400 °C": {"ωB97M-V": [-39.8, -31.6, -25.8], "PBE0-D3(BJ)": [-38.0, -30.1, -24.5], "r²SCAN-D4": [-39.4, -31.3, -25.6], "ωB97M(2)": [-39.8, -31.6, -25.8], "CCSD(T)": [-40.2, -31.9, -26.1]}}}}, "simulated_growth": {"about": "Simulated every 25 °C. Growth is the metal's atoms a nm² in the last cycle, and counts from 0.15. It's unlimited, as in chemical vapour deposition, if it's over 30 or if a dose of the precursor by itself still deposits over a quarter as much after 200 to 1,900 s of it, on the shared steps, which lack any traps or routes that this cycle's add. That deposit may then still be changing, by tenfold or more. What one reactant deposits otherwise is named at about that share, and etching is a net loss of the metal. Such rates assume an endless supply of gas. Self-limited growth needn't be saturated, since the cycle may clear the residues that stop a reactant by itself. A window is where growth is self-limited, the metal's share of the deposit is within 9 at.% of the film's, the precursor doesn't go on depositing with its residues, and no foreign solid is named. One is named only if it's favoured at the end of every dose (in unlimited growth, of the precursor's), among the elements and the incomplete set of compounds, nearly all binary, that were calculated. The face also has to hold over one atom a nm² of each of its foreign elements, even if only in whole ligands, so a solid may be favoured within a window too. Of several, the one that gains most for each of its atoms is named, though another may be more stable. All four functionals put every checked deposition from a halide, a carbonyl or RuO4 too far uphill, by about half of its enthalpy's mean size, so a lack of growth, or etching, may be false even where they agree.", "doubt": "The precursor's carbon has no sink in the model's main runs, so any that stays shuts the face, and limits the growth by assumption. A lack of deposition by the precursor alone, or a window's upper end, is therefore no sign that it's stable. In the other limit, if its carbon can also become graphite with no barrier, which may be too easy, the precursor alone still stops up to 650 °C in rev-vdW-DF2. Other residues, or fragments that don't reach bare C, can still shut the face, so that is no sign of stability either. In rev-vdW-DF2 at 350 to 400 °C a dose converts or removes nearly all of the main solid in the one layer within reach, so with a deeper reach it might go on. Near or below the simulated amounts of C*, I* and O*, DFT's layers rebuild the face or react, so their saturation is unsure, and a real face may go on reacting.", "rev-vdW-DF2": {"outcomes": {"50 to 175 °C": "no growth of TiAl, with solid TiC favoured", "200 to 325 °C": "etching, with solid TiC favoured", "350 °C": "etching, with solid TiC favoured; a dose converts or removes nearly all of the main solid within reach, so the amounts may depend on that assumed depth", "375 to 650 °C": "etching, with solid C favoured; a dose converts or removes nearly all of the main solid within reach, so the amounts may depend on that assumed depth"}, "°C": [100, 150, 200, 250, 300, 350, 400], "Ti in a cycle": [0, -0.019, -0.2, -0.37, -0.86, -7.5, -7.5], "Al in a cycle": [0, -0.019, -0.2, -0.37, -0.86, -7.5, -7.5], "Ti from the precursor alone, with no sink for its carbon": [0, 0.0071, 0, 0, 0, 0, 0], "Ti from the precursor alone, if its residues can form solids, and its carbon graphite, with no barrier": [0, 0.0051, 0, 0, 0, 0.0057, 0.0055], "C left in broken ligands by its first dose": [0.11, 0.27, 0.68, 2.6, 3.7, 4.6], "at_175_°C_where_the_cycles_give_no_growth": {"left_on_each_nm2": {"O*": 15, "H*": 4.6, "AlI*": 3.1, "C*": 2.2}}}, "r²SCAN+rVV10": {"outcomes": {"50 to 250 °C": "no growth of TiAl, with solid TiC favoured", "275 to 350 °C": "etching, with solid TiC favoured", "375 to 400 °C": "no growth of TiAl, with solid TiC favoured", "425 to 450 °C": "etching, with solid TiC favoured", "475 °C": "etching, with solid TiC favoured; a dose converts or removes nearly all of the main solid within reach, so the amounts may depend on that assumed depth", "500 to 625 °C": "etching, with solid C favoured; a dose converts or removes nearly all of the main solid within reach, so the amounts may depend on that assumed depth", "650 °C": "etching; a dose converts or removes nearly all of the main solid within reach, so the amounts may depend on that assumed depth"}, "°C": [100, 150, 200, 250, 300, 350, 400], "Ti in a cycle": [0, 0, -0.037, -0.14, -0.28, -0.15, -0.12], "Al in a cycle": [0, 0, -0.037, -0.14, -0.28, -0.15, -0.12], "Ti from the precursor alone, with no sink for its carbon": [0, 0, 0, 0.0078, 0, 0, 0], "Ti from the precursor alone, if its residues can form solids, and its carbon graphite, with no barrier": [0, 0, 0, 0.02, 0, 0.0071, 0.0075], "still_changing_in_the_last_cycle": "150 °C", "C left in broken ligands by its first dose": [0, 0.14, 0.34, 0.47, 1.2, 2.2, 3.1]}, "optB88-vdW": {"outcomes": {"50 to 150 °C": "no growth of TiAl, with solid TiC favoured", "175 to 275 °C": "etching, with solid TiC favoured", "300 to 325 °C": "etching, with solid TiC favoured; a dose converts or removes nearly all of the main solid within reach, so the amounts may depend on that assumed depth", "350 to 650 °C": "etching, with solid C favoured; a dose converts or removes nearly all of the main solid within reach, so the amounts may depend on that assumed depth"}, "°C": [100, 150, 200, 250, 300, 350, 400], "Ti in a cycle": [-0.0051, -0.049, -0.35, -0.57, -3.6, -7.5, -7.5], "Al in a cycle": [0, -0.049, -0.35, -0.57, -3.6, -7.5, -7.5], "Ti from the precursor alone, with no sink for its carbon": [0, 0.026, 0, 0, 0, 0, 0], "Ti from the precursor alone, if its residues can form solids, and its carbon graphite, with no barrier": [0, 0.014, 0.012, 0, 0.0052, 0.0088, 0.0093], "C left in broken ligands by its first dose": [0.16, 0.27, 0.62, 1.1, 2.0, 2.9, 3.7], "at_150_°C_where_the_cycles_give_no_growth": {"left_on_each_nm2": {"H*": 4.4, "AlI*": 3.3, "C*": 2.0}}}, "RPBE": {"outcomes": {"50 to 200 °C": "no growth of TiAl", "225 to 250 °C": "etching", "275 to 650 °C": "etching; a dose converts or removes nearly all of the main solid within reach, so the amounts may depend on that assumed depth"}, "°C": [100, 150, 200, 250, 300, 350, 400], "Ti in a cycle": [0, -0.0086, -0.084, -0.93, -7.5, -7.5, -7.5], "Al in a cycle": [0, -0.0084, -0.084, -0.93, -7.5, -7.5, -7.5], "Ti from the precursor alone, with no sink for its carbon": [0, 0, 0, 0, 0, 0, 0], "Ti from the precursor alone, if its residues can form solids, and its carbon graphite, with no barrier": [0, 0, 0, 0, 0, 0, 0], "C left in broken ligands by its first dose": [0, 0, 0, 0, 0, 0, 0], "at_200_°C_where_the_cycles_give_no_growth": {"left_on_each_nm2": {"Al*": 0.76, "H*": 0.38}}}, "rev-vdW-DF2, if every adsorbate crowds every other": {"50 to 300 °C": "no growth of TiAl, with solid TiC favoured", "325 to 375 °C": "etching, with solid TiC favoured", "400 to 575 °C": "etching, with solid C favoured; a dose converts or removes nearly all of the main solid within reach, so the amounts may depend on that assumed depth", "600 to 650 °C": "etching; a dose converts or removes nearly all of the main solid within reach, so the amounts may depend on that assumed depth"}, "rev-vdW-DF2, if a metal atom can join or leave the film with one halogen, as at a kink": {"50 to 175 °C": "no growth of TiAl, with solid TiC favoured", "200 to 300 °C": "etching, with solid TiC favoured", "325 °C": "etching, with solid TiC favoured; a dose converts or removes nearly all of the main solid within reach, so the amounts may depend on that assumed depth", "350 to 650 °C": "etching, with solid C favoured; a dose converts or removes nearly all of the main solid within reach, so the amounts may depend on that assumed depth"}}, "one_simulated_cycle": {"about": "Cycle 100 of rev-vdW-DF2's simulation at 400 °C, on each nm². Only the largest amounts are given.", "doses": [{"dose": "Ti(CH3CH(CH3)O)4", "gases_given_off_less_taken_up": {"H2(g)": 0.009}, "left_after_its_purge": {"O*": 12, "C*": 4.4, "Ti*": 0.071}, "change_in_solids": {"TiAl(s)": -0.21, "TiAl2(s)": 0.064}}, {"dose": "AlI3", "gases_given_off_less_taken_up": {"AlI(g)": 27, "AlI3(g)": -20, "TiI3(g)": 5.5, "TiI4(g)": 2.0, "I2(g)": 0.27, "I(g)": 0.046, "AlHI2(g)": 0.01}, "left_after_its_purge": {"O*": 12, "I*": 6.5, "C*": 4.4}, "change_in_solids": {"TiAl(s)": -7.3, "TiAl2(s)": -0.064}}, {"dose": "H2", "gases_given_off_less_taken_up": {"HI(g)": 6.4, "H2(g)": -3.2}, "left_after_its_purge": {"O*": 12, "C*": 4.4}, "change_in_solids": {}}]}, "simulated_window_up_to_400_°C": {"rev-vdW-DF2": "none", "r²SCAN+rVV10": "none", "optB88-vdW": "none", "RPBE": "none", "agreement": "No functional has one.", "rev-vdW-DF2, if every adsorbate crowds every other": "none", "rev-vdW-DF2, if the steps whose tops weren't found have no barrier": "none", "rev-vdW-DF2, if a metal atom can join or leave the film with one halogen, as at a kink": "none"}}